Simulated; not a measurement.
{"formula": "HgGa2Se3S", "space_group": "P1", "property": "band gap", "method": {"name": "HSE06, without phonons or spin–orbit coupling, but for the values that name the coupling", "program": "dft", "known_error": "In our tests on 150 semiconductors to which it gave 1 to 4 eV, HSE06 missed the measured gap by 0.3 eV on average, and was up to about 1 eV too narrow in ionic ones."}, "notes": ["The change that spin–orbit coupling makes to the gap is from HSE06 made self-consistent with it.", "In our tests on 16 gaps under 4 eV, HSE06 with the coupling was 0.2 eV narrower than measured on average, and it can be 1 eV narrower in an ionic crystal."], "structure": {"cell": {"a": 5.682, "b": 5.729, "c": 6.647, "alpha": 115.34, "beta": 114.49, "gamma": 90.75}, "sites": [["Hg", "1a", 0, 0, 0], ["Ga", "1a", 0.2508, 0.741, 0.4942], ["Ga", "1a", 0.4926, 0.4952, 0.0028], ["Se", "1a", 0.1141, 0.576, 0.7174], ["Se", "1a", 0.5998, 0.1371, 0.7192], ["Se", "1a", 0.8617, 0.8769, 0.2837], ["S", "1a", 0.3974, 0.4049, 0.2683]], "relaxed_in": "r²SCAN+rVV10", "starting_structure": "a calculated one from the Open Quantum Materials Database"}, "values": {"band_gap_eV": 2.05, "gap_type": "direct", "valence_top_at": "Γ", "conduction_bottom_at": "Γ", "least_direct_gap_eV": 2.05, "band_gap_with_spin_orbit_eV": 1.95, "least_direct_gap_with_spin_orbit_eV": 1.95}, "ground_state": {"method": "r²SCAN+rVV10", "program": "dft", "energy_above_hull_meV_per_atom": 3, "band_gap_eV": 1.53, "band_gap_with_spin_orbit_eV": 1.45, "magnetic_order": "none"}, "run_times": {"this_property": ["HSE06 single point with band energies (7 atoms, 4×4×4 k-mesh, bands at 2 k-points): 34 s on 16 vCPUs (Intel Xeon).", "HSE06 single point (7 atoms, 3×3×3 k-mesh): 7 s on 16 vCPUs (Intel Xeon).", "HSE06+SOC single point (7 atoms, 3×3×3 k-mesh): 95 s on 16 vCPUs (Intel Xeon).", "Together these used 36 vCPU-minutes."]}}